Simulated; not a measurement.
{"conductor": "Mo (bcc)", "grain_boundary": "asymmetric 52.2° boundary (3 -4 0)/(2 -11 10) (Σ75)", "guest": "N", "series": ["N at the asymmetric 52.2° boundary (3 -4 0)/(2 -11 10) (Σ75) of Mo (bcc)", "2.69 guests per nm² at the asymmetric 52.2° boundary (3 -4 0)/(2 -11 10) (Σ75) of Mo (bcc)"], "method_of_the_energies": "Plane-wave PAW DFT in our DFT code, at 0 K, without vibrations or spin–orbit coupling. The periodic cell has 302 atoms, and two boundaries about 16 Å apart, which an inversion makes alike. r²SCAN relaxed its atoms (to 0.015 eV/Å, on a coarser mesh, and without the program's test for saddles) and its third vector. The energies are single points on a mesh of 14 k-points in the whole zone, in a single layer along the normal, with a Gaussian smearing of 0.15 eV extrapolated to none, and with the search for lower electronic states on. Those in PBEsol and RPBE are on r²SCAN's structures, scaled evenly to each method's own bulk volume. The plane waves fade out smoothly around 540 eV in r²SCAN, 510 eV in PBEsol and 510 eV in RPBE. The segregation energy is the mean cost of moving a guest to the boundary from the perfect crystal, so a negative one favours the boundary. In the perfect crystal the guest has the lowest of 2 forms that r²SCAN relaxed, in holes that a learned potential proposed or in an atom's place. That cell is fixed, and has 144 sites and 64 k-points. Any of the host's atoms that are gained or lost count at the bulk's energy. The clean boundary has the same cutoffs and k-points.", "method_of_the_resistance": "Landauer transmission at zero bias between two semi-infinite perfect crystals, from plane-wave PAW DFT in our DFT code, in r²SCAN, PBEsol and LAK (the meta-GGA of Lebeda, Aschebrock and Kümmel), all on one structure. The junction's potential comes from a slab of 440 atoms, with about 15 Å or more of each crystal, k-points that span 38 Å or more, a Gaussian smearing of 0.1 eV and no search for lower electronic states. Each crystal's potential comes from a bulk run of its own. The plane waves fade out smoothly around 540 eV in r²SCAN, 510 eV in PBEsol and 570 eV in LAK. The conductance per area, G, is averaged over the electrons' energies at 300 K, with the atoms at rest, and is summed over 32 inequivalent k-points in r²SCAN, on a fixed mesh of 10×6. With G₁ and G₂ the perfect crystals' ballistic conductances, the specific resistance is 1/G − (1/G₁ + 1/G₂)/2, a formula that takes the arriving electrons' directions to be randomised. 1 fΩ m² is 10⁻¹⁵ Ω m². The junction is one boundary of the periodic cell, cut midway to the next on each side, and not relaxed again. The program's second, refined self-consistent run was left out.", "structure_found_by": "The clean boundary is the lowest that r²SCAN relaxed after a search on learned potentials. Each of its repeats was given 4 guests. 2 independent searches, and one more from their best, made 3,573 trials on the learned NEP89 and PET-MAD-XS, many with annealing, that varied the guests' places and the host's atoms. The learned PET-MAD ranked the best, and another learned potential annealed the lowest again. r²SCAN relaxed 11 candidates, and this is the lowest that ended soundly, as the relaxation's mesh ranked them. No larger repeat was tried, and the search kept the boundary to a layer about 10 Å thick. The host could rebuild, so the added resistance includes any change of the host's own form, and the segregation energy any gain that the clean boundary's search had missed.", "tests": "For three lone O and C atoms at such boundaries in Ru and Cu, finer meshes at the boundary changed the segregation energy by at most 0.025 eV (2.5%). A finer sum over k-points, with 15 Å of each crystal in place of 11, changed the added resistance by at most 3% of itself. Thicker grains weren't tested with a guest. Without one, grains about 1.7 times as thick changed the resistance by 7% in MoSi2, by 4% in Cu and by under 2% in seven other conductors. On 15 ordered grain boundaries in 11 conductors, 25 Å of each crystal in the slab changed the resistance by at most 0.5%. As a second code, SIESTA with TBtrans repeated 21 of our smaller general boundaries and faults in PBEsol, on the same structures and by the same formula. Of those, 9 had guests, and all were drawn at random. Our DFT code's whole resistance differed from SIESTA's by a median 0.9%, and by at most 19%.", "lab_check": "We found no usable measurement of what a known amount of an impurity adds to a boundary's resistance. On elemental metals' clean boundaries this method missed its lab check, as in earlier studies, since real polycrystals resisted up to several times as much. These energies haven't been compared with measurements.", "geometry": {"chosen": "At random, from the boundaries with unlike planes on the two sides that fit a small periodic cell, are turned by over 15° and lie over 10° from a symmetric one, leaving out those near Σ3 to Σ11. It stands for a general boundary, but isn't a draw from a real film's.", "lower grain": {"plane": "(3 -4 0)", "along_x": "[0 0 -1]"}, "upper grain": {"plane": "(2 -11 10)", "along_x": "[-1 -2 -2]"}, "disorientation_deg": 52.2, "that_smallest_equivalent_rotation's_axis_from_the_boundary's_normal_deg": 90, "sigma": 75, "largest_strain_of_either_grain_in_the_plane_percent": 0.0, "r²SCAN_lattice_constants_A": [3.151, 3.151, 3.151]}, "guests_per_nm2": 2.69, "segregation_energy_eV": {"r²SCAN": -2.05, "PBEsol": -2.04, "RPBE": -1.89}, "resistance": {"r²SCAN": {"specific_resistance_fOhm_m2": 1.05, "conductance_per_fOhm_m2": 0.5254, "perfect_crystal's_ballistic_conductance_per_fOhm_m2": {"lower grain": 1.19, "upper grain": 1.17}, "percent_of_channels_reflected": {"lower grain": 55.7, "upper grain": 55.0}, "percent_that_must_reflect_for_want_of_a_channel_at_the_same_wavevector_of_this_cell": {"lower grain": 6.0, "upper grain": 4.0}, "change_in_the_resistance_on_every_other_k_point_percent": 0.5}, "PBEsol": {"specific_resistance_fOhm_m2": 1.0, "conductance_per_fOhm_m2": 0.5479, "perfect_crystal's_ballistic_conductance_per_fOhm_m2": {"lower grain": 1.22, "upper grain": 1.21}, "percent_of_channels_reflected": {"lower grain": 55.3, "upper grain": 54.6}, "percent_that_must_reflect_for_want_of_a_channel_at_the_same_wavevector_of_this_cell": {"lower grain": 5.0, "upper grain": 4.0}, "change_in_the_resistance_on_every_other_k_point_percent": 0.4}, "LAK": {"specific_resistance_fOhm_m2": 1.12, "conductance_per_fOhm_m2": 0.4999, "perfect_crystal's_ballistic_conductance_per_fOhm_m2": {"lower grain": 1.15, "upper grain": 1.13}, "percent_of_channels_reflected": {"lower grain": 56.4, "upper grain": 55.7}, "percent_that_must_reflect_for_want_of_a_channel_at_the_same_wavevector_of_this_cell": {"lower grain": 6.0, "upper grain": 4.0}, "change_in_the_resistance_on_every_other_k_point_percent": 0.3}}, "its_range_across_methods_as_percent_of_their_mean": 11.1, "resistivity_that_one_such_boundary_across_a_line_every_10_nm_would_add_uOhm_cm": {"r²SCAN": 10.5, "PBEsol": 10.0, "LAK": 11.2}, "the_clean_boundary": {"r²SCAN_energy_J_m2": 2.03, "specific_resistance_fOhm_m2": {"r²SCAN": 0.945, "PBEsol": 0.906, "LAK": 0.999}}, "added_resistance": {"fOhm_m2": {"r²SCAN": 0.11, "PBEsol": 0.096, "LAK": 0.121}, "as_percent_of_the_clean": {"r²SCAN": 11.6, "PBEsol": 10.6, "LAK": 12.2}, "agreement": "Every method has the resistance rise.", "fOhm_m2_on_every_other_k_point": {"r²SCAN": 0.118, "PBEsol": 0.101, "LAK": 0.128}}, "the_boundary": {"about": "In r²SCAN, against the perfect crystal with as many atoms. An atom is disturbed if its dozen or so nearest neighbours lie, as a root mean square, over 0.27 Å from their places on either side. Those counts, the distances and the holes are of the host's atoms alone. A guest's neighbours reach to 1.25 times its shortest bond to another element, allowing for the atoms' sizes.", "guests": [{"height_over_the_boundary's_plane_A": 0.9, "neighbours_A": [["Mo", 2.1], ["Mo", 2.12], ["Mo", 2.16], ["Mo", 2.17], ["Mo", 2.26], ["Mo", 2.29]], "Voronoi_volume_A3": 11.1, "Bader_charge_e": -1.5}, {"height_over_the_boundary's_plane_A": 0.1, "neighbours_A": [["Mo", 2.0], ["Mo", 2.03], ["Mo", 2.06], ["Mo", 2.11], ["Mo", 2.11]], "Voronoi_volume_A3": 11.3, "Bader_charge_e": -1.45}, {"height_over_the_boundary's_plane_A": 0.7, "neighbours_A": [["Mo", 2.07], ["Mo", 2.08], ["Mo", 2.09], ["Mo", 2.12], ["Mo", 2.13], ["Mo", 2.32]], "Voronoi_volume_A3": 9.7, "Bader_charge_e": -1.52}, {"height_over_the_boundary's_plane_A": 0.9, "neighbours_A": [["Mo", 2.06], ["Mo", 2.18], ["Mo", 2.2], ["Mo", 2.2], ["Mo", 2.21], ["Mo", 2.52]], "Voronoi_volume_A3": 11.2, "Bader_charge_e": -1.47}], "the_guest_in_the_bulk": {"sort": "an added atom", "neighbours_A": [["Mo", 1.94], ["Mo", 1.94], ["Mo", 2.18], ["Mo", 2.18], ["Mo", 2.18], ["Mo", 2.18]], "Voronoi_volume_A3": 9.2, "Bader_charge_e": -1.55}, "with_the_guests": {"repeat's_area_A2": 148.9, "excess_volume_A3_per_A2": 0.3, "disturbed_atoms_per_nm2": 31.6, "thickness_of_their_layer_A": 5.1, "change_in_pairs_within_3.8_A_per_nm2": {"Mo–Mo": -10.7}, "shortest_distances_A": {"Mo–Mo": {"here": 2.42, "in_the_bulk": 2.73}}, "roomiest_hole's_distance_to_its_atoms_A": {"here": 2.26, "in_the_bulk": 1.76}}, "clean": {"repeat's_area_A2": 148.9, "excess_volume_A3_per_A2": 0.23, "disturbed_atoms_per_nm2": 31.6, "thickness_of_their_layer_A": 5.2, "change_in_pairs_within_3.8_A_per_nm2": {"Mo–Mo": -7.4}, "shortest_distances_A": {"Mo–Mo": {"here": 2.39, "in_the_bulk": 2.73}}, "roomiest_hole's_distance_to_its_atoms_A": {"here": 2.23, "in_the_bulk": 1.76}}}, "structure": {"repeat_in_the_plane_A": [[9.4523, 0.0, 0.0], [-3.1508, 15.7539, 0.0]], "lower_crystal": {"fills_the_heights_below_A": -0.158, "vectors_A": [[-3.1508, 0.0, 0.0], [0.0, -15.7539, 0.0], [1.5754, -2.2055, 0.3151]], "atoms_A": [["Mo", 4.726, 7.877, 0.0]]}, "atoms_between_A": [["Mo", 4.726, 7.879, -0.002], ["Mo", -1.575, 7.877, 0.0], ["Mo", 1.576, 7.875, 0.002], ["Mo", 3.177, 5.677, 0.298], ["Mo", 6.329, 5.674, 0.301], ["Mo", 0.028, 5.675, 0.314], ["Mo", 4.763, 3.469, 0.61], ["Mo", 7.916, 3.467, 0.611], ["Mo", 1.612, 3.467, 0.616], ["Mo", 0.016, 1.253, 0.93], ["Mo", 6.318, 1.253, 0.932], ["Mo", 3.167, 1.252, 0.934], ["Mo", -1.592, 14.805, 1.27], ["Mo", 4.707, 14.806, 1.271], ["Mo", 1.556, 14.808, 1.275], ["Mo", 6.263, 12.611, 1.59], ["Mo", -0.04, 12.617, 1.59], ["Mo", 3.107, 12.612, 1.599], ["Mo", 4.688, 10.409, 1.899], ["Mo", -1.617, 10.401, 1.898], ["Mo", 1.537, 10.393, 1.908], ["Mo", 6.292, 8.181, 2.207], ["Mo", 0.002, 8.185, 2.207], ["Mo", 3.149, 8.177, 2.224], ["Mo", 7.923, 5.989, 2.512], ["Mo", 4.763, 5.992, 2.523], ["Mo", 1.61, 5.985, 2.529], ["Mo", 6.365, 3.808, 2.802], ["Mo", 3.206, 3.808, 2.806], ["Mo", 0.059, 3.799, 2.806], ["Mo", 1.608, 1.565, 3.1], ["Mo", 7.913, 1.56, 3.105], ["Mo", 4.767, 1.561, 3.107], ["Mo", 6.261, 15.108, 3.497], ["Mo", 3.106, 15.108, 3.509], ["Mo", -0.038, 15.097, 3.517], ["Mo", 4.646, 12.958, 3.801], ["Mo", 1.49, 12.945, 3.807], ["Mo", -1.656, 12.945, 3.812], ["Mo", -0.085, 10.75, 4.068], ["Mo", 6.211, 10.736, 4.081], ["Mo", 3.064, 10.717, 4.087], ["Mo", -1.615, 8.482, 4.368], ["Mo", 4.706, 8.519, 4.412], ["Mo", 1.613, 8.459, 4.418], ["Mo", 6.391, 6.267, 4.788], ["Mo", 0.094, 6.25, 4.792], ["Mo", 3.232, 6.287, 4.805], ["Mo", 4.864, 4.099, 4.988], ["Mo", 8.027, 4.12, 5.025], ["Mo", 1.706, 4.109, 5.034], ["Mo", 6.422, 1.896, 5.184], ["Mo", 3.253, 1.89, 5.187], ["Mo", 0.118, 1.885, 5.191], ["Mo", -1.73, 15.409, 5.773], ["Mo", 1.476, 15.396, 5.821], ["Mo", 4.594, 15.37, 5.83], ["Mo", 2.935, 13.232, 6.066], ["Mo", 6.116, 13.308, 6.113], ["Mo", -0.22, 13.273, 6.153], ["Mo", 4.524, 11.092, 6.199], ["Mo", 1.371, 11.029, 6.213], ["Mo", -1.788, 11.074, 6.247], ["Mo", -0.099, 8.775, 6.336], ["Mo", 6.251, 8.754, 6.529], ["Mo", 3.149, 8.814, 6.695], ["Mo", 4.842, 6.598, 6.847], ["Mo", 3.439, 4.271, 7.246], ["Mo", 8.175, 1.926, 7.257], ["Mo", 1.728, 6.414, 7.268], ["Mo", 6.601, 4.324, 7.271], ["Mo", 5.063, 2.078, 7.278], ["Mo", 0.256, 4.176, 7.286], ["Mo", 1.927, 1.97, 7.288], ["Mo", 8.1, 6.574, 7.323], ["N", 4.748, 0.186, 7.858], ["Mo", 1.086, 9.015, 8.431], ["N", 5.155, 5.282, 8.431], ["Mo", 2.65, 11.22, 8.459], ["Mo", -1.591, 9.561, 8.466], ["Mo", 5.225, 10.362, 8.483], ["Mo", 4.225, 13.339, 8.509], ["Mo", -0.01, 11.807, 8.541], ["Mo", 6.837, 12.493, 8.558], ["Mo", 1.493, 14.056, 8.608], ["N", 6.907, 7.579, 8.665], ["N", 2.736, 7.733, 8.666], ["Mo", -1.204, 14.74, 8.667], ["Mo", 5.714, 15.478, 8.786], ["Mo", 6.322, 0.463, 9.152], ["Mo", 3.467, 1.092, 9.276], ["Mo", 0.745, 1.963, 9.478], ["Mo", 7.628, 2.822, 9.508], ["Mo", 4.97, 3.486, 9.558], ["Mo", 2.28, 4.11, 9.604], ["Mo", 3.906, 6.312, 9.72], ["Mo", -0.24, 4.976, 9.724], ["Mo", 6.679, 5.73, 9.833], ["Mo", 1.356, 7.023, 10.168], ["Mo", 5.723, 8.502, 10.241], ["Mo", -1.096, 7.822, 10.302], ["Mo", 3.16, 9.208, 10.33], ["Mo", 0.463, 10.106, 10.636], ["Mo", -2.157, 10.812, 10.691], ["Mo", 4.666, 11.521, 10.729], ["Mo", 2.059, 12.276, 10.809], ["Mo", -0.593, 13.023, 10.867], ["Mo", 6.224, 13.748, 10.938], ["Mo", 3.601, 14.449, 11.048], ["Mo", 0.944, 15.158, 11.183], ["Mo", 1.433, 0.146, 11.315], ["Mo", 8.263, 0.885, 11.456], ["Mo", 5.62, 1.615, 11.538], ["Mo", 2.985, 2.357, 11.656], ["Mo", 0.339, 3.114, 11.789], ["Mo", 7.16, 3.842, 11.86], ["Mo", 4.552, 4.577, 11.933], ["Mo", 1.949, 5.298, 12.059], ["Mo", -0.686, 6.029, 12.219], ["Mo", 6.141, 6.775, 12.266], ["Mo", 3.56, 7.509, 12.348], ["Mo", 0.961, 8.255, 12.532], ["Mo", -1.698, 8.989, 12.625], ["Mo", 5.144, 9.724, 12.698], ["Mo", 2.561, 10.459, 12.809], ["Mo", -0.079, 11.22, 12.933], ["Mo", 6.741, 11.961, 13.015], ["Mo", 4.12, 12.682, 13.102], ["Mo", 1.49, 13.411, 13.205], ["Mo", -1.152, 14.153, 13.303], ["Mo", 5.658, 14.874, 13.411], ["Mo", 3.024, 15.607, 13.519], ["Mo", 3.542, 0.584, 13.633], ["Mo", 0.909, 1.314, 13.75], ["Mo", 7.718, 2.052, 13.859], ["Mo", 5.093, 2.79, 13.961], ["Mo", 2.478, 3.52, 14.061], ["Mo", -0.155, 4.257, 14.176], ["Mo", 6.664, 4.994, 14.277], ["Mo", 4.056, 5.735, 14.375], ["Mo", 1.455, 6.464, 14.484], ["Mo", -1.179, 7.202, 14.591], ["Mo", 5.649, 7.942, 14.7], ["Mo", 3.051, 8.68, 14.808], ["Mo", 0.423, 9.419, 14.914], ["Mo", 7.247, 10.161, 15.019], ["Mo", 4.634, 10.894, 15.116], ["Mo", 2.014, 11.631, 15.22], ["Mo", -0.617, 12.369, 15.325], ["Mo", 6.202, 13.1, 15.426], ["Mo", 3.573, 13.829, 15.53], ["Mo", 0.941, 14.564, 15.634], ["Mo", -1.697, 15.295, 15.744]], "upper_crystal": {"fills_the_heights_above_A": 15.796, "vectors_A": [[-9.4523, 0.0, 0.0], [3.1508, -15.7539, 0.0], [-2.6256, 0.7352, 0.105]], "atoms_A": [["Mo", 1.454, -0.459, 15.744]]}}, "run_times": ["search for the boundary's low forms, on the learned potentials NEP89, PET-MAD-XS and PET-MAD, 3 runs: 4,695 to 5,031 s each on 32 vCPUs (AMD EPYC, Intel Xeon).", "anneals by molecular dynamics, and relaxations with a learned potential, and not DFT (302 atoms): 674 s on one shared H100.", "r²SCAN relaxation of a form of the boundary, in our DFT code, 11 runs (302 atoms): 21 to 41 s each on one H200.", "r²SCAN single points of the grains' perfect crystals, in our DFT code, 2 runs (1 atoms): 7 to 11 s each on one H200.", "r²SCAN relaxation of the clean boundary, in our DFT code (294 atoms): 13 s on one H200.", "relaxations of the guest in the perfect crystal's holes, on the learned potential PET-MAD (145 atoms): 68 s on 32 vCPUs (AMD EPYC).", "r²SCAN relaxation of the guest in the perfect crystal, in our DFT code, 2 runs (144 to 145 atoms): 19 to 27 s each on one H200.", "r²SCAN single point of the perfect supercell, in our DFT code, 2 runs (144 atoms): 8 to 79 s each on one H200.", "r²SCAN single point of the guest in the perfect crystal, in our DFT code (145 atoms): 93 s on one H200.", "PBEsol relaxation of the bulk, in our DFT code (1 atoms): 7 s on 16 vCPUs (AMD EPYC).", "PBEsol single point of the guest in the perfect crystal, in our DFT code (145 atoms): 67 s on one H200.", "PBEsol single point of the perfect supercell, in our DFT code (144 atoms): 38 s on one H200.", "RPBE relaxation of the bulk, in our DFT code (1 atoms): 9 s on 16 vCPUs (AMD EPYC).", "RPBE single point of the guest in the perfect crystal, in our DFT code (145 atoms): 68 s on one H200.", "RPBE single point of the perfect supercell, in our DFT code (144 atoms): 38 s on one H200.", "r²SCAN single point of the bicrystal with its guests, in our DFT code (302 atoms): 173 s on one H200.", "PBEsol single point of the bicrystal with its guests, in our DFT code (302 atoms): 101 s on one H200.", "PBEsol single points of the grains' perfect crystals, in our DFT code (1 atoms): 12 s on one H200.", "RPBE single point of the bicrystal with its guests, in our DFT code (302 atoms): 91 s on one H200.", "RPBE single points of the grains' perfect crystals, in our DFT code (1 atoms): 12 s on one H200.", "r²SCAN single point of the bicrystal, in our DFT code (294 atoms): 154 s on one H200.", "PBEsol single point of the bicrystal, in our DFT code (294 atoms): 83 s on one H200.", "RPBE single point of the bicrystal, in our DFT code (294 atoms): 97 s on one H100.", "r²SCAN transmission in our DFT code, 2 runs (436 to 440 atoms): 521 to 524 s each on one H200.", "PBEsol transmission in our DFT code, 2 runs (436 to 440 atoms): 451 to 460 s each on one H200.", "LAK transmission in our DFT code, 2 runs (436 to 440 atoms): 591 to 1,030 s each on one H200.", "r²SCAN relaxation of the boundary with its guests taken out again, in our DFT code (294 atoms): 28 s on one H200."]}